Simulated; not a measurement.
{"formula": "Tl2TaCl6", "space_group": "C2/m", "property": "effective masses", "method": {"name": "r²SCAN+rVV10 without spin–orbit coupling or phonons, as the bare bands' conductivity masses, averaged over each edge's carriers at 300 K", "program": "The DFT code and BoltzTraP2 26.3.1", "known_error": "We have no test on magnets or on bands as narrow as its holes', whose masses depend strongly on the functional, and whose real carriers often hop as small polarons."}, "notes": ["A carrier's mass is the harmonic mean over directions.", "The distance to the next band is the least at one k-point, among the states within 0.1 eV of the edge.", "The masses are averaged over magnetic domains.", "Spin–orbit coupling on its heavy atoms can change the masses markedly.", "The moments are held in their order, which a real crystal may have lost at 300 K. Another order, even of nearly the same energy, can halve or double a heavy mass.", "The remaining notes are on the crystal's structure and ground state.", "Without a U, the gap in r²SCAN+rVV10 of a compound with moments on an open d shell can be several times too narrow.", "The magnetic orders were compared without spin–orbit coupling, which is strong on Ta, and can change which is lowest.", "r²SCAN+rVV10 can choose the wrong magnetic order, or give one to a crystal that really has none."], "caution": "Some of these results are doubtful; see the notes after them.", "values": {"electron_mass_mₑ": 2.7, "electron_masses_by_direction_mₑ": {"at 3° from a": 1.4, "along b": 3.6, "at 3° from the normal to the ab plane": 8.2}, "electron_density_of_states_mass_mₑ": 3.5, "effective_density_of_conduction_states_at_300_K_per_cm3": 1.6e+20, "distance_to_the_next_conduction_band_of_its_spin_eV": 0.02, "hole_mass_mₑ": 7.4, "hole_masses_by_direction_mₑ": {"along a": 5.2, "along b": 5.8, "normal to the ab plane": 26}, "hole_density_of_states_mass_mₑ": 8.0, "effective_density_of_valence_states_at_300_K_per_cm3": 5.7e+20, "distance_to_the_next_valence_band_of_its_spin_eV": 2.82}, "structure": {"cell": {"a": 11.719, "b": 7.066, "c": 5.688, "beta": 90.88}, "sites": [["Tl", "4i", 0.3432, 0, 0.7658], ["Ta", "2a", 0, 0, 0], ["Cl", "4i", 0.1607, 0, 0.2552], ["Cl", "8j", 0.0883, 0.2492, 0.7708]], "relaxed_in": "r²SCAN+rVV10", "starting_structure": "a calculated one from the Alexandria database"}, "ground_state": {"method": "r²SCAN+rVV10", "program": "dft", "energy_above_hull_meV_per_atom": 18, "magnetic_order": "antiferromagnetic"}, "notes_on_the_results": {"notes": ["The gap of these bands, 0.38 eV, is well under HSE06's, 1.30, so their edges may be other states than the real ones, or have other shapes.", "The magnetic cell is twice as large as the crystal's primitive cell. That folds the bands, so the next band can be the same one, brought from another wavevector.", "The remaining notes are on the crystal's structure and ground state.", "The crystal's strongest bonds, judged by their lengths, formed layers before its relaxation, and now form a three-dimensional network."]}, "run_times": {"this_property": ["r²SCAN+rVV10 single point with band energies, 6 runs (18 atoms, 120 k-points, spin-polarised): from 45 s (bands at 1 k-point) to 2.1 min (bands at 320 k-points) on 16 vCPUs (Intel Xeon), summing to 7.8 min.", "BoltzTraP2, band interpolation and Boltzmann transport (18 atoms, 8 bands, 578 irreducible k-points): 5 s on 4 vCPUs (AMD EPYC).", "Together these used 2.1 vCPU-hours."]}}